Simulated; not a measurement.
{"formula": "La2O3", "space_group": "P-3m1", "property": "point defect", "of": {"defect": "Ag on La's site"}, "method": {"name": "HSE06 supercell at one k-point, with the atoms relaxed from where r²SCAN left them after a search in PBEsol, and corrected for its size, with r²SCAN's changes of energy in a larger supercell of 120 atoms", "program": "VASP 6.6.1, with our DFT code for the band gap and the permittivities, and pydefect 0.10.1 for the correction", "known_error": "Twelve levels of V to Ni in five semiconductors, none an oxide or halide, lay 0.2 eV too near the valence band on average and up to 0.75; those tests had no larger supercell, no relaxation in the hybrid and no 4d or 5d guest. This method failed a later check on impurities of many sorts, though it would have passed without the cases in Ge. It missed 11 of 52 measured levels, and we allowed at most a fifth. With each missed one put at a band edge, it was off by 17% of the gap on average, and a guess of mid-gap by 24%. That leaves out 54 more, which it hadn't settled or hadn't been run for. Of the 33 in hosts other than Ge it missed 2, and was off by 9%, against that guess's 24%."}, "notes": ["Charges from +4 to −4 were calculated, in a supercell of 60 atoms whose images lie 10.0 Å apart. There, at one mean-value k-point, away from Γ, VASP relaxed 40 defect structures with PBEsol, and then, with r²SCAN, the best at each charge that the defect held. A relaxation stops, often at its first step in the second functional, once it is predicted to gain under 4 meV more in the first or 8 meV in the second, and that gain is counted. One that runs out of steps may have up to 50 meV left. The size correction (after Kumagai and Oba) uses a static permittivity of 26 to 27 by axis.", "Each charge's spin was chosen at a k-point that splits degenerate levels, and in PBEsol unless another came close there, so a higher one may be the true one. Only the nearest neighbours are listed, so longer bonds may be left out.", "The remaining notes are on the crystal's structure and ground state.", "The gap in r²SCAN is typically 20 to 30% too narrow, by our tests."], "caution": "Some of these results are doubtful; see the notes after them.", "values": {"host_band_gap_eV": 5.28, "stable_charges": [2, 0, -2, -4], "further_charges_may_be_stable": true, "transition_levels": [{"charges": "+2/0", "above_valence_band_eV": 1.27, "below_conduction_band_eV": 4.01}, {"charges": "0/-2", "above_valence_band_eV": 1.58, "below_conduction_band_eV": 3.69}, {"charges": "-2/-4", "above_valence_band_eV": 4.98, "below_conduction_band_eV": 0.3}]}, "structure": {"cell": {"a": 3.935, "c": 6.126}, "sites": [["La", "2d", "1/3", "2/3", 0.2461], ["O", "1a", 0, 0, 0], ["O", "2d", "1/3", "2/3", 0.6461]], "relaxed_in": "r²SCAN", "starting_structure": "a calculated one from the Materials Project"}, "ground_state": {"method": "r²SCAN", "program": "our DFT code", "energy_above_hull_meV_per_atom": 0, "magnetic_order": "none"}, "notes_on_the_results": {"notes": ["VASP then relaxed the perfect cell and ten of the defect's structures in HSE06, on the same lattice. The perfect cell's atoms moved by up to 0.01 Å, which gained 0.01 eV, and the defect's structures were given the same moves beforehand. The valence-band top is the perfect cell's highest level, moved by r²SCAN's step from its k-point to the true top. The gap of 5.28 eV is HSE06's by our DFT code on r²SCAN's structure, less the 0.01 eV by which relaxing narrowed it at the cell's k-point.", "A charge of +3 isn't counted, since in r²SCAN the last carrier at +3 lies on the host, and is repelled by the defect.", "With r²SCAN, VASP also relaxed the states that are stable or nearly so in a larger supercell, of 120 atoms whose images lie 13.6 Å apart, and corrected them likewise. That changed their energies by −0.05 eV at +3, −0.09 eV at +2, −0.01 eV at +1, +0.03 eV at 0, +0.03 eV at −1, +0.05 eV at −2, +0.06 eV at −3 and +0.08 eV at −4. HSE06 wasn't run in that cell, and its energies at those charges are given the same changes.", "As the Fermi level rises through the gap, the defect's charge seems to go from +3 to +2, then 0, then −2, then −4. (+3/+2) isn't settled, and came out 0.72 eV above the valence-band top and 4.56 eV below the conduction-band bottom. (+2/0) lies 1.27 eV above the valence-band top and 4.01 eV below the conduction-band bottom. It takes more than one electron at once (negative U), and there the charge +1 lies 0.21 eV higher. (0/−2) lies 1.58 eV above the valence-band top and 3.69 eV below the conduction-band bottom. It takes more than one electron at once (negative U), and there the charge −1 lies 0.16 eV higher. (−2/−4) lies 4.98 eV above the valence-band top and 0.30 eV below the conduction-band bottom. It takes more than one electron at once, but there the charge −3 lies 0.07 eV higher, so near that a negative U isn't shown.", "Counting from the valence-band top, the study from r²SCAN's energies, in HSE06's gap of 5.29 eV on r²SCAN's structure, has (+3/+2) at 0.68 eV; (+2/0) at 1.19 eV; (0/−2) at 1.78 eV; (−2/−4) at 4.93 eV. Not all of that study's levels are settled.", "At a charge of −2, it has 3 O at 2.33 Å, where La had 7 O at 2.36 to 2.73 Å (of which 4 O are now 2.93 to 3.19 Å away), and lies 0.3 Å off the site, and one O atom has moved 0.8 Å away from the defect's site. At a charge of −4, it has 7 O at 2.86 to 3.22 Å and 3 La at 3.26 Å, where La had 7 O at 2.36 to 2.73 Å (of which 1 O is now 3.82 Å away), and lies 0.6 Å off the site, and one O atom has moved 0.8 Å away from the defect's site. At a charge of 0, it has 4 O at 1.97 to 2.03 Å, where La had 7 O at 2.36 to 2.73 Å (of which 3 O are now 3.45 to 3.82 Å away), and lies 1.0 Å off the site. At a charge of +2, it has 4 O at 1.98 to 2.05 Å, where La had 7 O at 2.36 to 2.73 Å (of which 3 O are now 2.80 to 3.86 Å away), and lies 1.0 Å off the site, and one O atom has moved 1.9 Å off its site, and two O have formed a bond of 1.48 Å. At a charge of +3, with one unpaired electron and 92% of the atoms' spin on two O, it has 4 O at 1.98 to 2.04 Å, where La had 7 O at 2.36 to 2.73 Å (of which 3 O are now 2.72 to 3.90 Å away), and lies 1.1 Å off the site, and one O atom has moved 1.9 Å off its site, and two O have formed a bond of 1.33 Å.", "The defect's own relaxation in HSE06 gained 0.08 eV at +4, 0.13 eV at +3, 0.05 eV at +2, 0.03 eV at +1, 0.02 eV at 0, 0.01 eV at −1, 0.02 eV at −2, 0.04 eV at −3 and 0.04 eV at −4.", "The following capture's numbers are only for information, and aren't settled, since one of its two states isn't counted as stable. At a charge of 0 the defect can capture an electron from the conduction-band bottom, which frees 3.53 eV. The atoms then move, by 2.9 amu^½ Å in mass-weighted distance, and give 1.39 eV to phonons, so the emission peaks at 2.15 eV. Of that relaxation, 0.36 eV is the correction for the cell's size, mostly for the ions' polarisation beyond it. The motion and its forces are only those within the cell. By the forces that set off that motion, the phonons' mean energy is 65 meV, and so the Huang–Rhys factor is 21. That makes the band 0.71 eV wide at half its height in the cold, and 0.77 eV at 300 K. The two states' parabolas cross 0.83 eV up, which is the classical barrier to capture without light. Any error in HSE06's gap passes into these energies. This capture is at the level (0/−1), 1.74 eV above the valence-band top and 3.53 eV below the conduction-band bottom. That isn't among the levels above, since the state at a charge of −1 misses being stable by 0.16 eV where it comes nearest. In that state, with one unpaired electron and 58% of the atoms' spin on one Ag and one O, it has 4 O at 2.08 to 2.31 Å, where La had 7 O at 2.36 to 2.73 Å (of which 3 O are now 3.32 to 3.70 Å away), and lies 0.9 Å off the site.", "Where Ag has a partly filled d or f shell, its levels are less sure, since its starting structures and spins come from semilocal functionals, and a hybrid too can misplace such a shell. Much of the conduction-band bottom lies on La, whose 4f levels r²SCAN misplaces, so the defect's levels are less sure than usual. That near the conduction-band bottom, and at so high a charge, (−2/−4) may not lie in the gap at all, given the error of the correction for the cell's size.", "HSE06 often makes so wide a gap too narrow, by a few tenths of an eV or, in the widest, by over 2 eV, so levels may lie further from one edge or both than is given, and one just inside the true gap may be missed.", "The functionals r²SCAN, HSE06 and DD-RSH-CAM agree that this defect can turn positive (a donor level) or negative (an acceptor level), but not on its charges: in r²SCAN and HSE06 it is stable at a charge of +2, 0, −2 and −4; in DD-RSH-CAM at +2, +1, −2 and −4. A level counts here however deep it is, and needn't dope the crystal. Further charges may be stable in each. Of the levels that can be compared, (−2/−4) differs most: r²SCAN, HSE06 and DD-RSH-CAM put it 93%, 94% and 90% of the way up their gaps, and differ by 4% of the gap. These results aren't independent: each hybrid starts from r²SCAN's structures and spins and tries no other charge, and r²SCAN takes HSE06's band edges.", "Across a series of dopants on La's site in this crystal, r²SCAN and HSE06 mostly agree on the trend of the levels that both give as values. Among 10 dopants, 46 pairs of those levels have the same charges and lie at least 5% of the gap apart in some functional, and both put 45 of these pairs in the same order. That leaves out any level that one of them doesn't settle, on which they may agree less. On whether a dopant can turn positive, negative, both or neither anywhere in the gap, they agree for 9 of the 9 whose stable charges both give. DD-RSH-CAM has too few of those levels to be compared."]}, "run_times": {"this_property": ["Our DFT code, r²SCAN single point (5 atoms, 144 k-points): 5 s on 4 vCPUs (AMD EPYC).", "Our DFT code, HSE06 single point with band energies (5 atoms, 75 k-points, bands at 7 k-points): 27 s on 16 vCPUs (AMD EPYC).", "Our DFT code, r²SCAN single point with band energies (5 atoms, 288 k-points, bands at 4 k-points): 5 s on 4 vCPUs (AMD EPYC).", "Our DFT code, r²SCAN DFPT Γ-point phonons, permittivity and Born charges with their ground state (5 atoms, 144 k-points, further k-points of its own for the field's response): 17 s on 4 vCPUs (AMD EPYC).", "pydefect, finite-size charge corrections, 73 runs: 1 to 5 s each on 4 vCPUs, summing to 3.0 min.", "Its runs, timed or not, include those on the perfect crystal, and the semilocal search for the defect's structures."]}}